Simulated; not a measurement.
{"formula": "Y4IrInGe4", "space_group": "C2/m", "property": "band gap", "method": {"name": "HSE06, without phonons or spin–orbit coupling, but for the values that name the coupling", "program": "dft", "known_error": "In our tests HSE06 closed several narrow gaps, of up to 0.3 eV, and an optical one of 0.75 eV. A zero can also be false where the real crystal has a lower symmetry."}, "values": {"band_gap_eV": 0.0, "band_gap_with_spin_orbit_eV": 0.0}, "structure": {"cell": {"a": 20.257, "b": 4.258, "c": 10.3, "beta": 104.82}, "sites": [["Y", "4i", 0.2784, 0, 0.1569], ["Y", "4i", 0.3719, 0, 0.5064], ["Y", "4i", 0.3725, 0, 0.8592], ["Y", "4i", 0.4576, 0, 0.2254], ["Ir", "4i", 0.241, 0, 0.607], ["In", "2a", 0, 0, 0], ["In", "2c", 0, 0, 0.5], ["Ge", "4i", 0.0623, 0, 0.2818], ["Ge", "4i", 0.1333, 0, 0.6906], ["Ge", "4i", 0.1462, 0, 0.9539], ["Ge", "4i", 0.1954, 0, 0.3514]], "relaxed_in": "r²SCAN", "starting_structure": "a guess, made by putting other elements into another crystal's structure, and relaxing or resizing it with learned potentials"}, "ground_state": {"method": "r²SCAN", "program": "dft", "energy_above_hull_meV_per_atom": 0, "band_gap_eV": 0.0, "band_gap_with_spin_orbit_eV": 0.0, "magnetic_order": "none"}, "notes_on_the_results": {"notes": ["The valence and conduction bands overlap, by at least 0.57 eV.", "When HSE06 is made self-consistent with spin–orbit coupling, any gap is still under 0.05 eV."]}, "run_times": {"this_property": ["HSE06 single point with band energies (20 atoms, 60 k-points, bands at 8 k-points): 1.8 min on 32 vCPUs (Intel Xeon).", "HSE06+SOC single point with band energies (20 atoms, 60 k-points, bands at 2 k-points): 78 min on 8 vCPUs (Intel Xeon).", "Together these used 11 vCPU-hours."]}}